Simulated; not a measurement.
{"formula": "RbBa2US5", "space_group": "Immm", "property": "magnetic ground state among collinear orders", "method": {"name": "r²SCAN+rVV10", "program": "dft", "known_error": "On compounds of Ce, Yb and the actinides in our tests, it told rightly whether a magnet has a net moment or is an antiferromagnet in 29 of 41, and gave moments to 30 of 43 that have no magnetic order. Its competing phases and elements may have used any of our builds. Put on one zero, their energies agreed within 0.13 meV per atom in nine of ten, but about one magnetic run in fifty ended in another state."}, "notes": ["The moments are spins alone, and a site's is that within a sphere whose radius is about 0.4 of its atom's shortest bond.", "A label such as S2 counts that element's sites, in the structure's order.", "The values with spin–orbit coupling rest on a further run, with no atom moved and the spins started along c. All the others leave it out. A small change in an actinide's spin doesn't show that the coupling matters little.", "A partly filled 5f shell has several states in r²SCAN, and a calculation can end in one that is up to 0.1 eV per atom above the lowest, with another gap and another ranking of the magnetic orders.", "The moments on uranium are the spins alone, without the orbital moment, which opposes the spin and is usually as large or larger. The real moments on uranium, and their order, may be quite different, or they may vanish.", "r²SCAN puts the filled 5f levels of uranium too high and the empty ones too low, so the real gap may be much wider than r²SCAN's.", "With spin–orbit coupling a gap in r²SCAN+rVV10 is usually too narrow, so it needn't be nearer the real one than the gap without."], "values": {"magnetic_order": "antiferromagnetic", "kind_of_order_is_decided_in_this_method": false, "net_moment_μB_per_formula_unit": 0.0, "site_moments_μB": {"U": [1.17, -1.17], "S2": [0.04, -0.04]}, "with_spin_orbit": {"sizes_of_spin_moments_μB": {"U": 1.07}}, "without_it_on_the_same_k_points": {"sizes_of_spin_moments_μB": {"U": 1.17}}, "list_of_orders": null}, "structure": {"cell": {"a": 5.132, "b": 7.579, "c": 14.768}, "sites": [["Rb", "2a", 0, 0, 0], ["Ba", "4j", 0.5, 0, 0.2878], ["U", "2c", 0.5, 0.5, 0], ["S", "2d", 0.5, 0, 0.5], ["S", "8l", 0, 0.2325, 0.3696]], "relaxed_in": "r²SCAN+rVV10", "starting_structure": "a calculated one from the Alexandria database"}, "ground_state": {"method": "r²SCAN+rVV10", "program": "dft", "energy_above_hull_meV_per_atom": 9}, "notes_on_the_results": {"notes": ["The magnetic order is undecided, since the states that were compared may fill their orbitals differently. The values are for the one that ends lowest. Spins are opposed in all of the U–U pairs at 5.13 Å. The spins form alternating (110) layers, 4.2 Å apart. The pairs that S bridges at over 140° are U–S–U at 5.13 Å (180°), all opposed.", "This is the lowest state found from six collinear starts. With the full k-points, and relaxed only where that promised a gain, this state lies 8.0 meV per U below parallel spins. Relaxing this order promised next to no gain, so its structure is the one to which the parallel start relaxed.", "The rougher runs and the final ones disagree, so the differences from parallel spins in the rougher runs aren't couplings of the spins, and the order is in doubt.", "Two rougher runs on one structure, from the same starting spins, ended 36 meV per atom apart, probably in different states of the electrons, so the differences between the crystal's magnetic orders are in doubt."]}}